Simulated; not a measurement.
{"formula": "Mg2RhH5", "space_group": "P4/nmm", "property": "spin–orbit splittings at the band edges", "method": {"name": "r²SCAN with spin–orbit coupling", "program": "dft", "known_error": "In our tests on 11 semiconductors with no atom heavier than tellurium, r²SCAN's split-off energies were typically 5% under the measured ones (in Carrier and Wei, arXiv:cond-mat/0403409), while its gaps are usually too narrow, and its spin splittings have had only one test against measurement (Sakano et al., arXiv:1205.3005)."}, "notes": ["The bands, and so the gap, were made self-consistent with spin–orbit coupling, with no atom moved.", "The crystal has an inversion, which with time reversal keeps every level twofold, so no band's spins are split.", "Coordinates of k are in the reciprocal axes of the conventional cell."], "caution": "The crystal's structure or ground state is in some doubt; see the notes after the results.", "structure": {"origin_choice": 2, "cell": {"a": 4.571, "c": 6.825}, "sites": [["Mg", "2a", 0.75, 0.25, 0], ["Mg", "2b", 0.75, 0.25, 0.5], ["Rh", "2c", 0.25, 0.25, 0.2447], ["H", "2c", 0.25, 0.25, 0.9973], ["H", "8j", 0.0019, 0.0019, 0.7284]], "relaxed_in": "r²SCAN", "starting_structure": "a guess, made by putting other elements into another crystal's structure, and relaxing or resizing it with learned potentials"}, "values": {"r²SCAN_gap_without_the_coupling_eV": 0.73, "r²SCAN_gap_with_the_coupling_eV": 0.73, "valence_top_at": "near k = (0.04, 0.04, 0)", "conduction_bottom_at": "M", "valence_spin_splitting_meV": 0, "valence_spin_splitting_coefficient_α_eV_Å": 0, "conduction_spin_splitting_meV": 0, "conduction_spin_splitting_coefficient_α_eV_Å": 0}, "ground_state": {"method": "r²SCAN", "program": "dft", "energy_above_hull_meV_per_atom": 0, "magnetic_order": "none"}, "notes_on_the_results": {"notes": ["Without the coupling, neither edge is a threefold level that lies clear of the other bands, so no split-off energy is given.", "The remaining notes are on the crystal's structure and ground state.", "Learned potentials relaxed some other structures of this formula and put them higher, and DFT didn't calculate them, so one may still be lower.", "At its size, the gap in r²SCAN is typically 20 to 40% too narrow, by our tests, and can be under half the real one."]}, "run_times": {"this_property": ["r²SCAN+SOC single point with band energies (16 atoms, 100 k-points, with a search for the band edges over many further k-points): 7 s on 16 vCPUs (AMD EPYC)."]}}